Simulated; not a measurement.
{"formula": "Sr3SbO6", "space_group": "R-3", "property": "magnetic moments under pressure", "method": {"name": "r²SCAN, from cells of slightly less and more volume with the shape and atoms relaxed, at 0 K", "program": "dft", "known_error": "In our tests of r²SCAN on three strongly magnetic metals, the net moment's fall with pressure was within 12% of the measured one in two of them, but three times too small in YFe₂, and in 29 crystals whose d ln m/d ln V was 1 or more, another meta-GGA found no magnetic order in half, and typically differed by a factor of two in the rest."}, "notes": ["The values leave out spin–orbit coupling.", "The remaining notes are on the crystal's structure and ground state.", "r²SCAN can give a metal moments that are too large, or that the real one lacks, and can choose the wrong order."], "caution": "Some of these results are doubtful; see the notes after them.", "values": {"log_moment_slope_with_log_volume": 0.16, "hydrostatic_bulk_modulus_GPa": 95.0}, "structure": {"cell": {"a": 6.107, "c": 14.36}, "sites": [["Sr", "3a", 0, 0, 0], ["Sr", "6c", 0, 0, 0.2654], ["Sb", "3b", 0, 0, 0.5], ["O", "18f", 0.0474, 0.284, 0.5808]], "relaxed_in": "r²SCAN", "starting_structure": "a calculated one from the Alexandria database"}, "ground_state": {"method": "r²SCAN", "program": "dft", "energy_above_hull_meV_per_atom": 82, "magnetic_order": "ferromagnetic", "kind_of_order_is_decided_in_this_method": false}, "notes_on_the_results": {"notes": ["With 2% less and more volume (steps of 0.02 in ln V), and the shape and atoms relaxed, in the same magnetic order, the pressure changes by +1.99 and −1.81 GPa, which is a bulk modulus of 95.0 GPa. Each 1% of volume changes a by 0.28% and c by 0.44%.", "The integral of the spin density's size, which is 0.11 μB per atom, changes by −0.33% when squeezed and by +0.33% when stretched, so d ln m/d ln V is 0.16. The net moment doesn't change.", "Its elastic constants didn't settle whether the structure is mechanically stable, and these results are for it with its symmetry kept.", "The remaining notes are on the crystal's structure and ground state.", "The magnetic order is undecided, since a rougher run with opposed spins, which are slight within the atomic spheres, ended near or below parallel spins and wasn't followed up.", "The crystal's carriers and moments are those of holes in its anions' p bands. A functional without exact exchange spreads such holes too far, and so can a hybrid on the same symmetric structure. A real crystal would probably trap them, on single anions or in bonds between two, and not be a magnetic metal."]}, "run_times": {"this_property": ["r²SCAN relaxation in a fixed cell, 5 runs (10 atoms, 640 k-points, spin-polarised): from 16 s (1 step) to 35 s (3 steps) on 16 vCPUs (Intel Xeon), summing to 2.2 min."]}}